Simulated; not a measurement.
{"formula": "LaAuZn3", "space_group": "I4mm", "property": "relaxed structure and formation energy", "method": {"name": "r²SCAN", "program": "our DFT code", "known_error": "On alloys and other crystals with few anions or none in our tests, it missed measured formation enthalpies by 0.05 eV per atom and volumes by 1.5% on average. Its competing phases and elements may have used any of our builds. Put on one zero, their energies agreed within 0.13 meV per atom in nine of ten, but about one magnetic run in fifty ended in another state."}, "notes": ["The values with spin–orbit coupling rest on a further run, with no atom moved. All the others leave it out. In our tests on six compounds, our DFT code and VASP differed by 0.01 eV per atom on average in the coupling's effect on the formation energy.", "The hull is built from a list of measured and predicted phases of these elements, in the same method. Most of those were relaxed by a learned potential and then loosely by DFT, which in a few left the potential's cell as it was.", "In our tests the cohesive energies of 22 transition metals missed by 0.4 eV per atom on average, and a compound carries its elements' errors in proportion.", "The states at the Fermi level are averaged over about 0.1 eV.", "A label such as Zn1 counts that element's sites, in the structure's order.", "The formation energy is relative to double hcp La, fcc Au and hcp Zn."], "structure": {"cell": {"a": 4.308, "c": 10.811}, "sites": [["La", "2a", 0, 0, 0], ["Au", "2a", 0, 0, 0.3838], ["Zn", "2a", 0, 0, 0.6217], ["Zn", "4b", 0, 0.5, 0.2442]], "relaxed_in": "r²SCAN", "before_relaxation": {"source": "a calculated one from the Alexandria database", "space_group": "I4mm", "cell": {"a": 4.199, "c": 11.687}, "sites": [["La", "2a", 0, 0, 0], ["Au", "2a", 0, 0, 0.3907], ["Zn", "2a", 0, 0, 0.6158], ["Zn", "4b", 0, 0.5, 0.2456]]}}, "values": {"formation_energy_eV_per_atom": -0.496, "energy_above_hull_meV_per_atom": 19, "cohesive_energy_eV_per_atom": 2.85, "band_gap_eV": 0.0, "states_at_fermi_level_per_eV_per_atom": 0.71, "unenhanced_sommerfeld_coefficient_mJ_per_K2_per_mol_of_atoms": 1.67, "density_g_per_cm3": 8.81, "volume_Å3_per_atom": 20.07, "magnetic_order": "none", "formation_energy_with_spin_orbit_eV_per_atom": -0.509, "band_gap_with_spin_orbit_eV": 0.0, "states_at_fermi_level_with_spin_orbit_per_eV_per_atom": 0.71, "dimensions_of_bonding": 3, "is_polar": true, "nearest_neighbours_Å": {"Zn–Zn": 2.53, "Au–Zn": 2.57, "La–Au": 3.3}, "neighbours": {"La": "4 Au at 3.30 Å and 12 Zn (4 at 3.32, 4 at 3.41 and 4 at 3.51 Å)", "Au": "5 Zn (1 at 2.57 and 4 at 2.63 Å) and 4 La at 3.30 Å", "Zn1": "4 Zn at 2.53 Å, 1 Au at 2.57 Å and 4 La at 3.32 Å", "Zn2": "6 Zn (2 at 2.53 and 4 at 3.05 Å), 2 Au at 2.63 Å and 4 La (2 at 3.41 and 2 at 3.51 Å) [distorted cuboctahedron]"}, "lowest_mixture_of_other_formulas": [{"formula": "La3Zn22", "space_group": "I4_1/amd", "share_of_atoms": 0.509, "formation_energy_eV_per_atom": -0.314, "structure_is_from": "the Materials Project"}, {"formula": "La3Au4Zn2", "space_group": "C2/m", "share_of_atoms": 0.283, "formation_energy_eV_per_atom": -0.798, "structure_is_from": "OQMD"}, {"formula": "La3Au5Zn6", "space_group": "Immm", "share_of_atoms": 0.207, "formation_energy_eV_per_atom": -0.622, "structure_is_by_analogy": true}], "energy_above_that_mixture_meV_per_atom": 19}, "notes_on_the_results": {"notes": ["DFT reaches this structure both by itself and after a learned potential has taken the relaxation's first steps. No distortion of lower symmetry was looked for, except any that an order of spins or orbitals brings, so the crystal may be unstable against one.", "Another structure of this formula, one from Alexandria in space group Cmcm, lies 4 meV per atom below the crystal, which counts as a tie, and has nearly the same volume.", "No lower state came from starting with parallel or opposed spins."]}, "run_times": {"relaxation_and_ground_state": ["The learned potential PET-MAD, first guess at the structure, which DFT may not use (5 atoms): 13 s on 4 vCPUs (AMD EPYC).", "Our DFT code, r²SCAN single point, 11 runs: from 6 s (5 atoms, 400 k-points, light settings) to 24 s (10 atoms, 200 k-points, spin-polarised, light settings) on 4 vCPUs (AMD EPYC), summing to 2.2 min.", "Our DFT code, r²SCAN single point (10 atoms, 256 k-points, spin-polarised, light settings): 19 s on 16 vCPUs (AMD EPYC).", "Our DFT code, r²SCAN relaxation, 4 runs (5 atoms): from 7 s (147 k-points, 5 steps) to 14 s (400 k-points, 9 steps) on 4 vCPUs (AMD EPYC), summing to 43 s.", "Our DFT code, r²SCAN single point with band energies (5 atoms, 512 k-points, bands at 199 k-points): 22 s on 4 vCPUs (AMD EPYC).", "Our DFT code, r²SCAN single point with density of states (5 atoms, 243 k-points, 1,944-point k-mesh for the density of states): 16 s on 4 vCPUs (AMD EPYC).", "Our DFT code, r²SCAN+SOC single point with density of states (5 atoms, 243 k-points, 1,944-point k-mesh for the density of states): 14 s on 16 vCPUs (AMD EPYC).", "Together these used 24 vCPU-minutes."]}}